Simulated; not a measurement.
{"material": "amorphous Pb₂₈Bi₂₄Ti₁₃Te₃₅ oxide", "family": "optical oxide films and glasses", "design": {"base": "Te", "second": "Ti", "second_percent": 13, "third": "Pb", "third_percent": 28, "fourth": "Bi", "fourth_percent": 24}, "nominal_atomic_percent": {"Bi": 9.23, "O": 61.54, "Pb": 10.77, "Te": 13.46, "Ti": 5.0}, "method": "One cell of this glass, which learned potentials quenched from the melt and DFT then relaxed. One cell's values scatter about the glass's. Springs kept the hot anions from pairing. So fast a quench leaves more disorder than a real glass has, and the composition may really crystallise or unmix. VASP then calculated the cells in r²SCAN+rVV10 at one k-point, without spin. A cell counts as relaxed if no force is over 0.15 eV/Å. A learned potential proposes how the ions follow a strain or a field, and directions in which it slides are pinned. That can leave one cell's modulus a fifth too high. The moduli are Voigt's averages, an upper bound. Neighbours are counted within 1.32 times the cation's usual distance to its three nearest anions, and their means are over the cations. The mean bond length averages each kind of bond's median. The formation energy is from the elements' crystals and molecules, whose runs had their own cutoff and k-meshes, with no correction. The electrons' responses are plain r²SCAN's. ε∞ and the Born charges are from our DFT code, by perturbation theory on a 3×3×3 mesh, and the ions' part of κ from its r²SCAN+rVV10 forces at one k-point. For the charges and the ions' part, our DFT code first relaxed each cell's atoms and volume again, in r²SCAN+rVV10. ε∞, the other values and any relaxed structure shown are of the cells as VASP had relaxed them. The spectrum is VASP's, of independent electrons on a 2×2×2 mesh, with the empty bands raised by HSE06's shift. Tauc's line is fitted where α is 30,000 to 200,000 per cm, and no gap is given where it ends well below the cells' lowest transitions. The index is at 633 nm, from our DFT code's ε∞, with that spectrum's dispersion.", "check_against_measurements": {"summary": "Against measurements on dense films and bulk glasses of oxides and oxynitrides, this method's mean error, and its root-mean-square error in a change, were: density 1% low and 5% (45 cases); Young's modulus 18% low and 21% (29 cases); index 1% high and 3% (34 cases); dielectric constant κ 3% low and 37% (76 cases); Tauc gap 13% low and 23% (31 cases, and 1 with no value). Over amorphous materials of all sorts, they were 1% high and 2% for 50 bond lengths, and 1% high and 13% for 53 coordination numbers. No formation energy or thermal conductivity was compared. Those cases had ε∞, the Born charges and the forces from VASP, so the index and κ with our DFT code's haven't been compared with measurements.", "properties": {"density": {"bar": "met", "least_change_taken_as_resolved": "12%"}, "Young's modulus": {"bar": "missed, with an error in a change of 21% (23% among films), against a bar of 11% and 64% for predicting no change", "least_change_taken_as_resolved": "26%"}, "refractive index": {"bar": "missed, with an error in a change of 4.1% among films, against a bar of 3.5% and 19% for predicting no change", "least_change_taken_as_resolved": "7%"}, "dielectric constant κ": {"bar": "missed, with an error in a change of 37% (45% among films), against a bar of 15% and 90% for predicting no change", "least_change_taken_as_resolved": "57%"}, "Tauc gap": {"bar": "missed, with an error in a change of 23%, against a bar of 9% and 39% for predicting no change", "least_change_taken_as_resolved": "26%"}, "mean bond length": {"bar": "missed, with an error in a change of 2.7% among films, against a bar of 2% and 22% for predicting no change", "least_change_taken_as_resolved": "4%"}, "mean coordination number": {"bar": "missed, with an error in a change of 13% (15% among films), against a bar of 10% and 69% for predicting no change", "least_change_taken_as_resolved": "17%"}}}, "atoms_in_the_cell": {"Bi": 10, "O": 61, "Pb": 10, "Te": 13, "Ti": 5}, "density_g_per_cm3": 6.804, "youngs_modulus_gpa": null, "mean_coordination": 5.0, "mean_bond_length_angstrom": 2.231, "formation_energy_ev_per_atom": -1.555, "static_dielectric_constant": 23.486, "refractive_index": 2.244, "tauc_gap_ev": 3.58, "bulk_modulus_gpa": null, "shear_modulus_gpa": null, "electronic_dielectric_constant": 4.714, "hse06_gap_between_levels_at_gamma_ev": 3.669, "failures": [], "structure_from_the_learned_potential": {"cubic_cell_side_angstrom": 11.97, "positions_angstrom": {"Bi": [[11.44, 3.508, 5.251], [10.649, 2.491, 0.192], [11.278, 10.594, 4.445], [2.171, 1.106, 5.975], [10.82, 5.476, 10.103], [8.932, 0.873, 3.206], [0.029, 5.373, 1.594], [5.953, 6.401, 3.723], [7.036, 6.653, 7.278], [1.109, 1.105, 2.498]], "O": [[11.142, 0.488, 3.163], [8.515, 4.777, 8.049], [2.224, 5.014, 1.542], [9.586, 11.471, 9.344], [0.614, 2.388, 6.936], [0.371, 0.319, 0.325], [5.847, 1.811, 10.853], [5.629, 0.888, 6.077], [1.219, 10.748, 3.671], [11.42, 9.78, 1.744], [8.097, 1.745, 8.415], [1.293, 2.266, 4.413], [9.296, 7.643, 6.477], [5.789, 7.454, 5.666], [6.626, 8.966, 0.808], [2.171, 10.166, 1.161], [9.693, 4.292, 1.006], [7.429, 9.132, 8.045], [2.718, 1.584, 8.253], [3.235, 5.963, 7.264], [6.602, 1.382, 3.53], [4.336, 6.916, 1.436], [4.762, 10.487, 8.113], [6.814, 11.535, 9.459], [8.755, 3.549, 10.409], [1.802, 4.258, 8.499], [1.311, 7.449, 6.47], [0.15, 5.22, 6.406], [0.006, 2.88, 1.806], [7.82, 5.774, 5.279], [10.591, 5.988, 4.504], [8.314, 6.429, 10.355], [5.107, 7.787, 8.505], [8.184, 10.809, 2.31], [0.184, 11.901, 5.99], [9.14, 9.49, 11.855], [11.866, 9.975, 10.915], [5.736, 4.797, 6.893], [3.85, 0.83, 3.874], [5.449, 11.673, 0.862], [8.993, 1.516, 1.243], [11.958, 8.403, 4.083], [8.182, 5.754, 2.635], [3.852, 5.929, 3.918], [1.287, 5.94, 3.806], [0.376, 6.635, 9.061], [0.264, 4.459, 11.481], [8.937, 3.178, 3.593], [6.832, 4.946, 0.16], [0.294, 0.34, 8.768], [2.784, 8.396, 3.26], [1.205, 7.47, 1.531], [5.974, 4.272, 3.801], [10.714, 10.195, 7.237], [9.777, 2.86, 6.421], [3.259, 1.346, 0.18], [3.489, 3.337, 6.021], [3.956, 8.849, 11.518], [10.992, 3.226, 8.948], [3.215, 6.19, 10.859], [11.046, 6.84, 11.782]], "Pb": [[3.835, 8.207, 6.528], [3.739, 3.596, 3.695], [1.104, 7.955, 11.197], [9.652, 8.936, 8.696], [5.1, 0.827, 8.358], [2.147, 11.414, 11.156], [7.23, 3.263, 5.426], [2.543, 4.077, 11.486], [4.414, 9.657, 1.762], [8.815, 7.236, 0.561]], "Te": [[4.698, 7.124, 11.527], [8.055, 3.976, 2.017], [10.865, 0.081, 7.534], [5.496, 0.114, 4.379], [7.603, 10.537, 0.547], [5.92, 9.421, 9.162], [9.085, 7.084, 4.692], [10.898, 10.859, 0.278], [5.102, 1.544, 0.572], [4.043, 4.253, 7.585], [8.213, 0.677, 9.982], [1.051, 2.418, 8.842], [7.322, 4.783, 10.318]], "Ti": [[1.267, 5.954, 7.632], [9.324, 3.229, 8.16], [1.286, 9.251, 2.463], [0.351, 6.874, 4.986], [2.732, 6.628, 2.613]]}}, "structure_relaxed_by_dft": {"cubic_cell_side_angstrom": 11.975, "positions_angstrom": {"Bi": [[11.44, 3.506, 5.237], [10.764, 2.449, 0.155], [11.307, 10.558, 4.581], [2.263, 1.201, 6.008], [10.821, 5.482, 10.101], [8.936, 0.832, 3.171], [0.021, 5.347, 1.598], [5.989, 6.389, 3.664], [7.185, 6.749, 7.191], [1.123, 1.028, 2.557]], "O": [[11.133, 0.431, 3.275], [8.599, 4.848, 8.01], [2.248, 5.018, 1.556], [9.609, 11.554, 9.485], [0.63, 2.404, 6.954], [0.259, 0.264, 0.368], [5.638, 1.725, 10.873], [5.443, 0.994, 6.004], [1.207, 10.685, 3.7], [11.346, 9.716, 1.758], [8.138, 1.767, 8.421], [1.305, 2.277, 4.398], [9.243, 7.655, 6.312], [5.873, 7.499, 5.589], [6.539, 8.943, 0.879], [2.07, 10.137, 1.168], [9.762, 4.254, 0.966], [7.504, 9.11, 8.104], [2.727, 1.641, 8.277], [3.261, 5.975, 7.245], [6.595, 1.393, 3.514], [4.316, 6.976, 1.46], [4.835, 10.491, 8.025], [6.857, 11.556, 9.381], [8.765, 3.595, 10.369], [1.83, 4.286, 8.504], [1.341, 7.446, 6.448], [0.16, 5.233, 6.425], [0.073, 2.836, 1.796], [7.837, 5.754, 5.183], [10.622, 5.883, 4.501], [8.348, 6.453, 10.408], [5.15, 7.812, 8.46], [8.222, 10.784, 2.187], [0.291, 11.856, 6.103], [8.969, 9.473, 11.685], [11.751, 9.941, 10.947], [5.759, 4.821, 6.823], [3.819, 0.854, 3.745], [5.384, 11.701, 0.972], [9.091, 1.491, 1.201], [11.866, 8.349, 4.113], [8.257, 5.68, 2.604], [3.875, 5.953, 3.936], [1.299, 5.9, 3.826], [0.402, 6.646, 9.074], [0.284, 4.469, 11.489], [9.016, 3.125, 3.544], [6.873, 4.925, 0.157], [0.296, 0.422, 8.869], [2.717, 8.381, 3.293], [1.174, 7.439, 1.555], [5.986, 4.253, 3.717], [10.826, 10.187, 7.436], [9.778, 2.837, 6.416], [3.115, 1.262, 0.277], [3.45, 3.375, 6.021], [3.919, 8.892, 11.545], [11.035, 3.31, 8.914], [3.226, 6.245, 10.893], [11.053, 6.833, 11.826]], "Pb": [[3.887, 8.191, 6.46], [3.718, 3.62, 3.661], [1.108, 7.959, 11.209], [9.7, 9.09, 9.037], [5.108, 0.827, 8.349], [2.06, 11.405, 11.152], [7.215, 3.292, 5.397], [2.572, 4.116, 11.496], [4.325, 9.687, 1.821], [8.857, 7.258, 0.606]], "Te": [[4.693, 7.192, 11.574], [8.14, 3.915, 1.973], [10.953, 0.07, 7.581], [5.444, 0.16, 4.334], [7.487, 10.501, 0.49], [5.94, 9.428, 9.123], [9.132, 7.014, 4.555], [10.826, 10.828, 0.328], [4.959, 1.53, 0.615], [4.102, 4.291, 7.55], [8.179, 0.726, 10.001], [1.066, 2.485, 8.851], [7.341, 4.836, 10.323]], "Ti": [[1.293, 5.969, 7.638], [9.348, 3.269, 8.142], [1.205, 9.203, 2.464], [0.359, 6.833, 5.013], [2.721, 6.619, 2.647]]}}, "notes_on_the_results": {"why_null": "Values of youngs_modulus_gpa, bulk_modulus_gpa and shear_modulus_gpa that aren't known to be sound are left out."}, "run_times": ["r²SCAN response to a field in our DFT code, 8 runs (96 to 104 atoms): 37 to 46 s each on one H100.", "r²SCAN+rVV10 relaxation in our DFT code, 4 runs (96 to 104 atoms): 80 to 553 s each on 8 vCPUs (AMD EPYC, Intel Xeon).", "r²SCAN+rVV10 force constants in our DFT code, along moves proposed by the learned potential PET-MAD-S 1.6, 4 runs (96 to 104 atoms): 171 to 656 s each on 8 vCPUs (AMD EPYC, Intel Xeon)."]}